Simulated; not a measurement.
{"formula": "CuVO4", "space_group": "Imma", "property": "band gap under pressure", "method": {"name": "r²SCAN+rVV10, from cells of slightly less and more volume with the shape and atoms relaxed, at 0 K", "program": "dft", "known_error": "In our tests of r²SCAN on nine mostly stiff crystals without moments, the gap's dE/d ln V was on average 1.0 eV from the measured one and its dE/dP 7 meV per GPa, though a soft crystal's error per GPa can be many times that."}, "caution": "Some of these results are doubtful; see the notes after them.", "values": {"gap_slope_with_pressure_meV_per_GPa": 1.7, "gap_slope_with_log_volume_eV": -0.13, "least_direct_gap_slope_with_log_volume_eV": null, "hydrostatic_bulk_modulus_GPa": 75.0}, "structure": {"cell": {"a": 5.588, "b": 6.104, "c": 7.448}, "sites": [["Cu", "4c", 0.25, 0.25, 0.25], ["V", "4e", 0, 0.25, 0.711], ["O", "8h", 0, 0.057, 0.2327], ["O", "8i", 0.2406, 0.25, 0.5796]], "relaxed_in": "r²SCAN+rVV10", "starting_structure": "a calculated one from the Alexandria database"}, "ground_state": {"method": "r²SCAN+rVV10", "program": "dft", "energy_above_hull_meV_per_atom": 83, "band_gap_eV": 0.46, "magnetic_order": "none"}, "notes_on_the_results": {"notes": ["With 2% less and more volume (steps of 0.02 in ln V), and the shape and atoms relaxed, the pressure changes by +1.66 and −1.34 GPa, which is a bulk modulus of 75.0 GPa. Each 1% of volume changes a by 0.07%, b by 0.12% and c by 0.81%.", "The r²SCAN+rVV10 gap changes by +1 meV when squeezed and by −4 meV when stretched, so dE/d ln V is −0.13 eV and dE/dP is 1.7 meV per GPa. The two sides differ, so that slope is rough.", "The least direct gap changes by −7 meV when squeezed and by −5 meV when stretched. Those make no single slope. The squeezed side alone gives a dE/d ln V of 0.36 eV and the stretched side −0.25, and neither counts as a result.", "A slope of under 1 eV in the volume is within the method's error, so even its sign is unsure.", "The remaining notes are on the crystal's structure and ground state.", "Learned potentials relaxed some other structures of this formula and put them higher, and DFT didn't calculate them, so one may still be lower.", "In r²SCAN+rVV10, a gap as narrow as this crystal's is often half the real one, or less."]}, "run_times": {"this_property": ["r²SCAN+rVV10 relaxation in a fixed cell, 6 runs (12 atoms, 288 k-points): from 7 s (1 step) to 35 s (5 steps) on 16 vCPUs (AMD EPYC), summing to 2.0 min.", "r²SCAN+rVV10 single point with band energies, 3 runs (12 atoms, 192 k-points, bands at 55 k-points): 10 to 11 s each on 4 vCPUs (AMD EPYC), summing to 31 s.", "Together these used 34 vCPU-minutes."]}}